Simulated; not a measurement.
{"formula": "NbTcP", "space_group": "Pnma", "property": "electric field gradients and quadrupole couplings", "method": {"name": "r²SCAN", "program": "dft", "known_error": "In our tests on 74 crystals, 83 quadrupole couplings of various elements lay typically 10% from the measured ones, and within 25% four times in five, though small ones can be far off."}, "notes": ["The gradients are for atoms at rest. Vzz is the tensor's principal value of largest size. A coupling is the size of eQVzz/h, for the isotope's tabulated quadrupole moment Q (Stone, IAEA, INDC(NDS)-0833, 2021)."], "caution": "Some of these results are doubtful; see the notes after them.", "structure": {"cell": {"a": 6.243, "b": 3.815, "c": 7.282}, "sites": [["Nb", "4c", 0.0249, 0.25, 0.1759], ["Tc", "4c", 0.1547, 0.25, 0.5579], ["P", "4c", 0.2756, 0.25, 0.8724]], "relaxed_in": "r²SCAN", "starting_structure": "a guess, made by putting other elements into another crystal's structure, and relaxing or resizing it with learned potentials"}, "values": {"sites": {"Nb": {"Vzz_1e21_V_per_m2": -4.66, "asymmetry": 1.0, "isotope": "93Nb", "quadrupole_coupling_size_MHz": 36.1, "highest_NQR_line_MHz": 5.5}, "Tc": {"Vzz_1e21_V_per_m2": 2.87, "asymmetry": 0.61, "isotope": "99Tc", "quadrupole_coupling_size_MHz": 8.96, "highest_NQR_line_MHz": 1.45}, "P": {"Vzz_1e21_V_per_m2": 1.48, "asymmetry": 0.09}}}, "ground_state": {"method": "r²SCAN", "program": "dft", "energy_above_hull_meV_per_atom": 0, "magnetic_order": "none"}, "notes_on_the_results": {"notes": ["By Löwdin's projections, Nb's d orbitals hold 4.33 electrons, and dxy + dx²−y² − (dxz + dyz)/2 − dz² is −0.11, with z along the axis of Vzz. These counts move charge from anions to cations, so they compare only between sites with like neighbours, and to about 0.03 electron. A positive imbalance makes Vzz more positive, but uneven p orbitals, which aren't counted, often outweigh it.", "At Tc and P, a coarser mesh of k-points may change the gradient by up to a quarter, or by 0.04 × 10²¹ V/m² where it is small.", "Where the asymmetry is near 1, Vzz's sign and axis say little."]}, "run_times": {"this_property": ["r²SCAN single point with electric field gradients, 2 runs (12 atoms): 12 s (540 k-points) and 21 s (1,092 k-points) on 16 vCPUs (Intel Xeon).", "r²SCAN single point (12 atoms, 540 k-points): 19 s on 16 vCPUs (Intel Xeon).", "Together these used 14 vCPU-minutes."]}}